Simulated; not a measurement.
{"formula": "KPt2S3", "space_group": "R-3m", "property": "surface energy and band edges", "of": {"face": "(0 0 0 1)", "termination": "K, with 3 S at 1.50 Å beneath it as cut"}, "method": {"name": "r²SCAN on a slab, with HSE06 for the band edges that are marked so", "program": "dft", "known_error": "In our tests on ten faces, ionisation energies were on average 0.4 eV off in HSE06 and 0.8 in r²SCAN, and up to 1.1 and 1.7 too low (MgO), and seven faces' affinities 0.3 and 0.4 eV off on average, and up to 0.9 and 1.2; the surface energy is untested."}, "notes": ["The cut breaks 13.8 K–S (3.30 Å) bonds per nm², for the two new faces together.", "The slab is bare and stoichiometric. A learned potential (PET-OMat) chose its cut and starting positions, from which r²SCAN relaxed it, with its middle held. A reconstruction may have been missed.", "The values leave out spin–orbit coupling.", "The remaining notes are on the crystal's structure and ground state.", "The gap in r²SCAN is typically 20 to 30% too narrow, by our tests."], "structure": {"cell": {"a": 7.087, "c": 19.208}, "sites": [["K", "6c", 0, 0, 0.194], ["Pt", "3a", 0, 0, 0], ["Pt", "9e", 0.5, 0, 0], ["S", "18h", 0.1704, 0.8296, 0.0613]], "relaxed_in": "r²SCAN", "starting_structure": "a measured one from the Crystallography Open Database", "slab": {"atoms": 36, "thickness_A": 19.2, "surface_cell": {"a": 7.09, "b": 7.09, "gamma": 120.0}}}, "values": {"surface_energy_J_per_m2": 0.18, "ionisation_energy_eV": 3.33, "electron_affinity_eV": 1.92, "ionisation_energy_hse06_eV": 3.79, "electron_affinity_hse06_eV": 1.67, "gap_at_face_eV": 1.42, "tensile_surface_stress_averaged_over_directions_N_per_m": 0.2, "outer_atoms_move_out_from_slab_middle_A": {"K": -0.21}}, "ground_state": {"method": "r²SCAN", "program": "dft", "energy_above_hull_meV_per_atom": 0, "magnetic_order": "none"}, "run_times": {"this_property": ["The learned potential PET-OMat, first guess at the structure, which DFT may not use (12 atoms): 8 s on 4 vCPUs (AMD EPYC).", "The learned potential PET-OMat, screening and relaxations of candidate slabs (at most 128 atoms, 13 faces): 7.3 min on 16 vCPUs (AMD EPYC).", "r²SCAN relaxation in a fixed cell, 2 runs (9 k-points, cell with vacuum): 9 s (24 atoms, 3 steps) and 14 s (36 atoms, 2 steps) on 16 vCPUs (AMD EPYC).", "r²SCAN single point, 4 runs: from 9 s (24 atoms, 4 k-points, cell with vacuum) to 30 s (36 atoms, 9 k-points, cell with vacuum) on 4 vCPUs (AMD EPYC), summing to 63 s.", "r²SCAN single point with band energies (36 atoms, 9 k-points, bands at 7 k-points, cell with vacuum): 15 s on 16 vCPUs (AMD EPYC).", "r²SCAN single point with band energies, 2 runs (12 atoms, bands at 1 k-point): 6 s (3×3×3 k-mesh) and 8 s (4×4×4 k-mesh) on 4 vCPUs (AMD EPYC).", "HSE06 single point (12 atoms, 4×4×4 k-mesh): 17 s on 16 vCPUs (AMD EPYC).", "HSE06 single point (24 atoms, 4 k-points, cell with vacuum): 19 s on 16 vCPUs (AMD EPYC).", "Together these used 2.4 vCPU-hours."]}}